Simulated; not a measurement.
{"formula": "Ir4PdB4", "space_group": "P-1", "property": "Bader charges", "method": {"name": "r²SCAN, with Bader's analysis of the density", "program": "our DFT code", "known_error": "In our tests on over 100 crystals, our DFT code's and VASP's mean charges of an element differed by 0.01 e in the median, and by about 0.3 e at most, in perchlorates, where our DFT code's match a calculation with all the electrons."}, "notes": ["A Bader charge is not an oxidation state: in a salt it's usually smaller, and in an alloy it also counts how the atoms share the space.", "Our own script averages the atoms' charges, and gives any maximum of the density on a bond between two like atoms of a non-metal or metalloid to those atoms.", "Electrons between the atoms, as in an electride, count as an atom's unless the density has a maximum there.", "The values leave out spin–orbit coupling."], "values": {"mean_charges_e": {"Ir": -0.35, "Pd": 0.1, "B": 0.32}, "mean_basin_volumes_Å3": {"Ir": 17.4, "Pd": 18.9, "B": 6.6}}, "structure": {"cell": {"a": 3.971, "b": 5.599, "c": 5.637, "alpha": 94.36, "beta": 104.84, "gamma": 106.41}, "sites": [["Ir", "2i", 0.1619, 0.4481, 0.8244], ["Ir", "2i", 0.4596, 0.2426, 0.499], ["Pd", "1a", 0, 0, 0], ["B", "2i", 0.0591, 0.8872, 0.4033], ["B", "2i", 0.2831, 0.4054, 0.1973]], "relaxed_in": "r²SCAN", "starting_structure": "a calculated one from the Alexandria database"}, "ground_state": {"method": "r²SCAN", "program": "our DFT code", "energy_above_hull_meV_per_atom": 31, "magnetic_order": "none"}, "run_times": {"this_property": ["Our DFT code, r²SCAN single point with Bader charges (9 atoms, 832 k-points): 22 s on 16 vCPUs (AMD EPYC)."]}}